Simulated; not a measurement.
{"formula": "NbV2Mo", "space_group": "Pmma", "property": "Bader charges", "method": {"name": "r²SCAN, with Bader's analysis of the density", "program": "our DFT code", "known_error": "In our tests on over 100 crystals, our DFT code's and VASP's mean charges of an element differed by 0.01 e in the median, and by about 0.3 e at most, in perchlorates, where our DFT code's match a calculation with all the electrons."}, "notes": ["Sites are numbered by element in the order of the structure's list, and are given only where an element's atoms differ by 0.05 e or more.", "A Bader charge is not an oxidation state: in a salt it's usually smaller, and in an alloy it also counts how the atoms share the space.", "Our own script averages the atoms' charges, and gives any maximum of the density on a bond between two like atoms of a non-metal or metalloid to those atoms.", "Electrons between the atoms, as in an electride, count as an atom's unless the density has a maximum there."], "values": {"mean_charges_e": {"Nb": 0.28, "V": 0.18, "Mo": -0.63}, "charges_of_unlike_sites_e": {"V1": 0.12, "V2": 0.24}, "mean_basin_volumes_Å3": {"Nb": 15.8, "V": 13.1, "Mo": 18.2}}, "structure": {"cell": {"a": 3.126, "b": 4.409, "c": 8.725}, "sites": [["Nb", "2e", 0.25, 0, 0.1389], ["V", "2e", 0.25, 0, 0.6075], ["V", "2f", 0.25, 0.5, 0.3851], ["Mo", "2f", 0.25, 0.5, 0.867]], "relaxed_in": "r²SCAN", "starting_structure": "a calculated one from the Alexandria database"}, "ground_state": {"method": "r²SCAN", "program": "our DFT code", "energy_above_hull_meV_per_atom": 70, "magnetic_order": "none"}, "run_times": {"this_property": ["Our DFT code, r²SCAN single point with Bader charges (8 atoms, 704 k-points): 38 s on 4 vCPUs (Intel Xeon)."]}}